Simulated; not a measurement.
{"formula": "Ba3PTe", "space_group": "P2_1/m", "property": "magnetic moments under pressure", "method": {"name": "r²SCAN+rVV10, from cells of slightly less and more volume with the shape and atoms relaxed, at 0 K", "program": "dft", "known_error": "In our tests of r²SCAN on three strongly magnetic metals, the net moment's fall with pressure was within 12% of the measured one in two of them, but three times too small in YFe₂, and in 29 crystals whose d ln m/d ln V was 1 or more, another meta-GGA found no magnetic order in half, and typically differed by a factor of two in the rest."}, "notes": ["The values leave out spin–orbit coupling.", "The remaining notes are on the crystal's structure and ground state.", "r²SCAN+rVV10 can give a metal moments that are too large, or that the real one lacks, and can choose the wrong order."], "caution": "The crystal's structure or ground state is in some doubt; see the notes after the results.", "structure": {"cell": {"a": 9.867, "b": 4.621, "c": 9.888, "beta": 104.3}, "sites": [["Ba", "2e", 0.0603, 0.25, 0.3408], ["Ba", "2e", 0.2544, 0.25, 0.9975], ["Ba", "2e", 0.614, 0.25, 0.35], ["P", "2e", 0.1717, 0.25, 0.6757], ["Te", "2e", 0.6761, 0.25, 0.7187]], "relaxed_in": "r²SCAN+rVV10", "starting_structure": "a calculated one from the Alexandria database"}, "values": {"log_moment_slope_with_log_volume": 0.17, "hydrostatic_bulk_modulus_GPa": 27.6}, "ground_state": {"method": "r²SCAN+rVV10", "program": "dft", "energy_above_hull_meV_per_atom": 68, "magnetic_order": "ferromagnetic", "kind_of_order_is_decided_in_this_method": false}, "notes_on_the_results": {"notes": ["With 2% less and more volume (steps of 0.02 in ln V), and the shape and atoms relaxed, in the same magnetic order, the pressure changes by +0.57 and −0.53 GPa, which is a bulk modulus of 27.6 GPa. Each 1% of volume changes a by 0.36%, b by 0.29% and c by 0.36%, and the angles too.", "The integral of the spin density's size, which is 0.18 μB per atom, changes by −0.42% when squeezed and by +0.26% when stretched, so d ln m/d ln V is 0.17. The net moment changes by −0.004 and +0.002 μB per formula unit.", "The remaining notes are on the crystal's structure and ground state.", "The magnetic order is undecided, since a rougher run with opposed spins, which are slight within the atomic spheres, ended near or below parallel spins and wasn't followed up."]}, "run_times": {"this_property": ["r²SCAN+rVV10 relaxation in a fixed cell, 7 runs (10 atoms, 192 k-points, spin-polarised): from 26 s (2 steps) to 2.1 min (4 steps) on 16 vCPUs, summing to 9.5 min."]}}